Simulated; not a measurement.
{"formula": "InVO4", "space_group": "I4_1/amd", "property": "effective masses", "method": {"name": "r²SCAN without spin–orbit coupling or phonons, as the bare bands' conductivity masses, averaged over each edge's carriers at 300 K", "program": "The DFT code and BoltzTraP2 26.3.1"}, "notes": ["A carrier's mass is the harmonic mean over directions.", "The distance to the next band is the least at one k-point, among the states within 0.1 eV of the edge.", "The remaining notes are on the crystal's structure and ground state.", "In our tests on thirteen oxides of pentavalent V, the gap in r²SCAN was from 13% narrower than the measured one to 30% wider, and more often wider."], "caution": "Some of these results are doubtful; see the notes after them.", "values": {"electron_mass_mₑ": 3.5, "electron_masses_by_direction_mₑ": {"in the ab plane": 4.7, "along c": 2.2}, "electron_density_of_states_mass_mₑ": 4.2, "effective_density_of_conduction_states_at_300_K_per_cm3": 2.1e+20, "conduction_bottom_at": "Γ", "distance_to_the_next_conduction_band_eV": 0.58, "hole_mass_mₑ": 3.9, "hole_masses_by_direction_mₑ": {"in the ab plane": 3.5, "along c": 5.0}, "hole_density_of_states_mass_mₑ": 4.2, "effective_density_of_valence_states_at_300_K_per_cm3": 2.2e+20, "valence_top_at": "Γ", "distance_to_the_next_valence_band_eV": 0.19}, "structure": {"origin_choice": 2, "cell": {"a": 6.807, "c": 6.33}, "sites": [["In", "4a", 0, 0.75, 0.125], ["V", "4b", 0, 0.25, 0.375], ["O", "16h", 0, 0.0551, 0.2051]], "relaxed_in": "r²SCAN", "starting_structure": "a calculated one from the Open Quantum Materials Database"}, "ground_state": {"method": "r²SCAN", "program": "dft", "energy_above_hull_meV_per_atom": 61, "magnetic_order": "none"}, "notes_on_the_results": {"notes": ["The remaining notes are on the crystal's structure and ground state.", "The crystal lies 61 meV per atom above another structure of this formula, a measured one (COD 2106117) in space group Cmcm."], "on_the_method": {"known_error": "We have no test on bands as narrow as its electrons' and holes', whose masses depend strongly on the functional, and whose real carriers often hop as small polarons."}}, "run_times": {"this_property": ["r²SCAN single point with band energies, 3 runs (12 atoms, 4×4×4 k-mesh): from 5 s (bands at 1 k-point) to 9 s (bands at 40 k-points) on 4 vCPUs (AMD EPYC), summing to 21 s.", "r²SCAN single point with band energies, 3 runs (12 atoms, 4×4×4 k-mesh): from 6 s (bands at 175 k-points) to 8 s (bands at 320 k-points) on 16 vCPUs (AMD EPYC), summing to 22 s.", "BoltzTraP2, band interpolation and Boltzmann transport (12 atoms, 7 bands, 215 irreducible k-points): 8 s on 4 vCPUs (AMD EPYC).", "Together these used 7.8 vCPU-minutes."]}}